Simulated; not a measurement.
{"reaction": "Rh(EtCp)(chd) + H2 → RhH(chd) + EtCpH", "what": "Exchange of EtCp in (1,3-cyclohexadiene)(ethylcyclopentadienyl)rhodium with H2, in the gas", "ligands": {"EtCp": "ethylcyclopentadienyl", "chd": "1,3-cyclohexadiene"}, "about": "Each species is calculated as one uncharged molecule in vacuum, in its lowest form found, whatever its form in a real solid, liquid or vapour. Molecules are chosen to fill series, and some have never been made.", "series": ["Exchange of X in Rh(chd)X with H2, in the gas"], "method": {"program": "The DFT code, in Gaussian basis sets, with all electrons and scalar relativity (X2C).", "structures": "Shapes, conformers and spins were searched with the learned potential OrbMol-v2. The lowest few of each spin were then relaxed in PBE0-D3(BJ), which also gave the harmonic vibrations. That used x2c-TZVPPall on C and H, and the energies' basis on other atoms.", "energies": "Single points on those structures, each with a search for lower electronic states, in x2c-TZVPPall (quadruple zeta from K on) with added diffuse functions, and with no counterpoise correction. Open shells are unrestricted, and so is a singlet where that lowers it. Each species has the spin that is lowest in ωB97M-V, which is the main method. ωB97M(2) is a double hybrid. Its second-order term can fail badly for a partly filled d shell, above all in the first row.", "CCSD(T)": "On restricted Hartree–Fock orbitals, in x2c-TZVPPall, plus MP2's change on going to x2c-QZVPPall with added diffuse functions. Hf to Hg instead have cc-pwCVTZ-PP and cc-pwCVQZ-PP, with core potentials. The valence is correlated, with any shells just under it, and the rest is frozen. It isn't extrapolated to a complete basis.", "thermal_terms": "An ideal gas at 1 bar, of rigid rotors with PBE0-D3(BJ)'s unscaled harmonic vibrations. The entropy of modes under about 100 cm⁻¹ is damped by Grimme's formula. Only one conformer counts, so entropies and free energies of floppy molecules are rough. All the methods share these terms, and the spin–orbit shift.", "charges_and_bond_orders": "Intrinsic charges and spin populations come from the DFT code's own form of intrinsic atomic orbitals, and bond orders are Wiberg–Mayer indices in similar orbitals.", "spin_orbit_coupling": "Its shift is that of self-consistent two-component PBE0, in a triple-zeta basis with spin–orbit core potentials on heavy atoms. A light degenerate radical has its first-order lowering instead, and a free F, Cl or Br atom has its hydride's shift plus that lowering (an atom's from the DFT code's built-in PBE atom)."}, "check_against_measurements": "This reaction counts as unchecked, as the check had too few cases like it. On 30 measured exchange enthalpies (nearly all the mean, per ligand, of replacing all of a centre's halides, methyls or hydrides with HF or water), ωB97M-V is off by a mean of 5 kJ/mol (11%), and passes the marks that were set beforehand.", "check_of_the_search": "Of 139 random reactions that were searched again, with 2.5 times the effort and other random starts, 0 of 263 species and 2 of 32 saddles came out over 4 kJ/mol lower. The largest fall in a barrier was 41 kJ/mol (13%). The reaction enthalpies moved by a mean of 0.1 kJ/mol (0.04%). That leaves out 1 whose repeat hadn't ended.", "products_less_reactants": {"enthalpy_at_298_K_kJ_per_mol": {"ωB97M-V": 235.5, "PBE0-D3(BJ)": 237.1, "r²SCAN-D4": 241.3, "ωB97M(2)": 275.8, "CCSD(T)": 259.3}, "agreement": "The 5 values agree on its sign. They span 40 kJ/mol, or 17% of ωB97M-V's.", "its_parts_kJ_per_mol": {"ωB97M-V electronic energy": 227.6, "spin–orbit shift": -0.3, "PBE0-D3(BJ) zero-point energy": 13.6, "heating to 298 K": -5.4}, "PBE0-D3(BJ)_entropy_at_298_K_J_per_mol_K": 84, "ωB97M-V_Gibbs_energy_at_1_bar_kJ_per_mol": {"298 K": 210, "500 K": 192, "700 K": 176}, "D3(BJ)_dispersion's_part_of_PBE0's_value_kJ_per_mol": 20.8}, "barrier": {"path": "One step, in the reactant's spin, in which one molecule of the co-reactant binds to the centre, and passes a hydrogen to the leaving ligand's donor atom. No other mechanism was searched, and one may be faster. Oxidative addition followed by reductive elimination, a common path on a centre with d electrons to spare, wasn't searched.", "search": "It's the lowest found in 32 tries with the learned potential OrbMol-v2, refined in PBE0-D3(BJ). Only the potential's own saddle, which lies close by, was followed downhill to both sides.", "check_against_measurements": "This kind of step is unchecked, as the check had no such case. A check on 9 measured activation energies (of β-hydride elimination from alkyls of B, Al and Ga, and of the decay of SiH4, Si2H6 and GeH4) missed its marks, as only 5 gave a saddle in PBE0. With ωB97M-V added for such saddles, 9 of the same cases give one, and ωB97M-V is off by a mean of 10 kJ/mol (6.3%), and most on Si2H6, whose saddle lies under its products. Its changes between like molecules are 83% off, and too few are clear for a verdict.", "notes": ["In enthalpy the saddle lies below the separate products, so parting those takes more than this barrier."], "from_the_separate_reactants_to_the_saddle_without_tunnelling": {"enthalpy_at_298_K_kJ_per_mol": {"ωB97M-V": 191.7, "PBE0-D3(BJ)": 172.0, "r²SCAN-D4": 164.1, "ωB97M(2)": 201.3, "CCSD(T)": 193.0}, "agreement": "The 5 values agree on its sign. They span 37 kJ/mol, or 19% of ωB97M-V's.", "its_parts_kJ_per_mol": {"ωB97M-V electronic energy": 191.8, "spin–orbit shift": 0.0, "PBE0-D3(BJ) zero-point energy": 5.9, "heating to 298 K": -6.0}, "PBE0-D3(BJ)_entropy_at_298_K_J_per_mol_K": -113, "ωB97M-V_Gibbs_energy_at_1_bar_kJ_per_mol": {"298 K": 225, "500 K": 249, "700 K": 273}, "D3(BJ)_dispersion's_part_of_PBE0's_value_kJ_per_mol": -8.3}, "saddle_in_PBE0-D3(BJ)": {"imaginary_wavenumber_cm⁻¹": 1064, "breaking": [{"bond": "H–H", "length_Å": 1.226, "order": 0.25}, {"bond": "Rh–C", "length_Å": 2.663, "order": 0.07}], "forming": [{"bond": "C–H", "length_Å": 1.467, "order": 0.42}, {"bond": "Rh–H", "length_Å": 1.605, "order": 0.48}], "moving_hydrogen's_intrinsic_charge_e": 0.11, "centre's_intrinsic_charge_e": 0.51, "atoms_Å": "Rh 0.000 0.000 0.000; C 1.600 -1.085 1.831; C 0.728 0.087 2.049; C -0.302 0.166 3.139; C -1.139 -1.086 3.332; C 1.474 1.180 1.556; C 2.805 0.750 1.284; C 2.913 -0.597 1.536; H 1.377 -2.064 2.233; H -0.944 1.032 2.966; H 0.233 0.375 4.074; H -1.657 -1.359 2.413; H -0.520 -1.935 3.628; H -1.885 -0.939 4.116; H 1.158 2.213 1.617; H 3.591 1.386 0.901; H 3.762 -1.223 1.301; C -2.921 -0.878 -0.069; C -2.196 -1.545 -1.241; C -1.026 -0.727 -1.714; C -1.025 0.685 -1.675; C -1.644 1.259 -0.513; C -2.227 0.377 0.387; H -3.948 -0.618 -0.353; H -3.014 -1.571 0.769; H -1.834 -2.533 -0.949; H -2.884 -1.711 -2.079; H -0.415 -1.193 -2.480; H -0.487 1.299 -2.385; H -1.519 2.312 -0.292; H -2.528 0.771 1.351; H 1.369 -0.514 -0.662; H 1.309 -1.135 0.394"}}, "rates": {"method": "Transition-state theory for this one path, with no tunnelling or recrossing, for a free precursor molecule in 100 Pa of the co-reactant. It's capped where the step or its reverse would outrun the collisions of hard spheres 5 Å across. Oxidative addition followed by reductive elimination, a common path on a centre with d electrons to spare, wasn't searched. It's the forward rate alone, in the high-pressure limit, so a small molecule at a reactor's pressure can be far slower, and a surface far faster. The rates aren't checked against measurements, and an error of 10 kJ/mol changes one 8-fold at 300 °C. The methods share their entropies, whose error can be tenfold too, and isn't in the spread.", "200 °C": {"log10_of_the_rate_per_s": {"ωB97M-V": -17.1, "PBE0-D3(BJ)": -15.0, "r²SCAN-D4": -15.5, "ωB97M(2)": -19.3, "CCSD(T)": -17.4}, "spread_across_methods_in_powers_of_ten": 4.3, "in_ωB97M-V": {"set_by": "the saddle", "ΔH_kJ_per_mol": 190, "log10_of_the_prefactor_of_exp(−ΔH/RT)_per_s": 3.8}}, "300 °C": {"log10_of_the_rate_per_s": {"ωB97M-V": -13.4, "PBE0-D3(BJ)": -11.6, "r²SCAN-D4": -10.9, "ωB97M(2)": -14.3, "CCSD(T)": -13.5}, "spread_across_methods_in_powers_of_ten": 3.4, "in_ωB97M-V": {"set_by": "the saddle", "ΔH_kJ_per_mol": 189, "log10_of_the_prefactor_of_exp(−ΔH/RT)_per_s": 3.8}}, "400 °C": {"log10_of_the_rate_per_s": {"ωB97M-V": -10.8, "PBE0-D3(BJ)": -9.2, "r²SCAN-D4": -8.6, "ωB97M(2)": -11.5, "CCSD(T)": -10.9}, "spread_across_methods_in_powers_of_ten": 2.9, "in_ωB97M-V": {"set_by": "the saddle", "ΔH_kJ_per_mol": 188, "log10_of_the_prefactor_of_exp(−ΔH/RT)_per_s": 3.8}}}, "species": [{"species": "Rh(EtCp)(chd)", "name": "(1,3-cyclohexadiene)(ethylcyclopentadienyl)rhodium", "formula": "C13H17Rh", "spin": "singlet", "spins_tried": ["singlet", "triplet"], "starts_relaxed": {"by the learned potential": 58, "by DFT, until clearly higher": 5}, "in_PBE0-D3(BJ)": {"bonds_to_the_centre": [{"ligand": "EtCp", "count": 1, "binds": "by 5 of its 5 possible donor atoms", "distances_Å": {"Rh–C": [2.192, 2.196, 2.208, 2.253, 2.269]}, "sum_of_those_bonds'_orders": 1.15, "ligand's_intrinsic_charge_e": -0.36}, {"ligand": "chd", "count": 1, "binds": "by 4 of its 4 possible donor atoms", "distances_Å": {"Rh–C": [2.088, 2.09, 2.12, 2.126]}, "sum_of_those_bonds'_orders": 1.83, "ligand's_intrinsic_charge_e": -0.32}], "angles_degrees": {"EtCp–Rh–chd": [176]}, "centre's_charge_e": {"intrinsic": 0.69, "Bader": 0.47}, "dipole_moment_D": 0.51, "highest_filled_level_eV": -5.54, "orbital_gap_eV": 5.3, "zero_point_energy_kJ_per_mol": 698.4, "entropy_at_298_K_J_per_mol_K": 473, "strongest_harmonic_infrared_bands_[cm⁻¹,km/mol]": [[820, 41], [3025, 158], [3091, 31], [3128, 56], [3146, 40]], "atoms_Å": "Rh 0.000 0.000 0.000; C 0.907 -1.200 1.594; C 0.631 0.106 2.113; C -0.264 0.406 3.272; C -0.862 1.802 3.255; C 1.454 1.030 1.405; C 2.188 0.319 0.429; C 1.846 -1.060 0.542; H 0.475 -2.122 1.949; H 0.307 0.267 4.197; H -1.062 -0.340 3.295; H -0.087 2.569 3.308; H -1.430 1.969 2.338; H -1.529 1.950 4.105; H 1.486 2.095 1.566; H 2.888 0.741 -0.276; H 2.243 -1.861 -0.062; C -2.665 -1.242 -0.645; C -1.744 -1.689 -1.780; C -0.572 -0.746 -1.906; C -0.755 0.665 -1.832; C -1.611 1.080 -0.773; C -2.120 0.003 0.011; H -3.681 -1.052 -1.013; H -2.754 -2.028 0.108; H -1.368 -2.697 -1.594; H -2.286 -1.735 -2.733; H 0.231 -1.091 -2.552; H -0.200 1.377 -2.429; H -1.745 2.125 -0.525; H -2.600 0.277 0.947"}}, {"species": "H2", "name": "hydrogen", "formula": "H2", "smiles": "[H][H]", "spin": "singlet"}, {"species": "RhH(chd)", "name": "(1,3-cyclohexadiene)hydridorhodium", "formula": "C6H9Rh", "spin": "singlet", "spins_tried": ["singlet", "triplet"], "starts_relaxed": {"by the learned potential": 46, "by DFT, until clearly higher": 5}, "in_PBE0-D3(BJ)": {"bonds_to_the_centre": [{"ligand": "H", "count": 1, "distances_Å": {"Rh–H": 1.598}, "bond_order": 0.71, "relaxed_force_constant_N_per_m": 198, "ligand's_intrinsic_charge_e": -0.27}, {"ligand": "chd", "count": 1, "binds": "by 4 of its 4 possible donor atoms", "distances_Å": {"Rh–C": [2.017, 2.061, 2.166, 2.308]}, "sum_of_those_bonds'_orders": 1.85, "ligand's_intrinsic_charge_e": -0.09}], "angles_degrees": {"H–Rh–chd": [133]}, "centre's_charge_e": {"intrinsic": 0.36, "Bader": 0.3}, "dipole_moment_D": 2.42, "highest_filled_level_eV": -5.79, "orbital_gap_eV": 4.12, "zero_point_energy_kJ_per_mol": 346.0, "entropy_at_298_K_J_per_mol_K": 349, "strongest_harmonic_infrared_bands_[cm⁻¹,km/mol]": [[420, 30], [828, 33], [1962, 391], [3023, 39], [3047, 29]], "atoms_Å": "Rh 0.000 0.000 0.000; H -0.462 -1.186 0.967; C 1.145 2.630 0.425; C 1.898 1.742 1.417; C 1.742 0.284 1.064; C 1.993 -0.139 -0.273; C 1.555 0.786 -1.287; C 0.900 1.934 -0.883; H 1.690 3.565 0.248; H 0.179 2.926 0.846; H 2.968 1.987 1.413; H 1.545 1.923 2.433; H 1.951 -0.426 1.856; H 2.444 -1.088 -0.534; H 1.559 0.483 -2.327; H 0.374 2.505 -1.641"}}, {"species": "EtCpH", "name": "1-ethylcyclopentadiene", "formula": "C7H10", "smiles": "CCC1=CC=CC1", "spin": "singlet"}], "run_times": ["search over shapes, conformers and spins, with the learned potential OrbMol-v2, 4 runs (2 to 31 atoms): 10 to 490 s each on 4 vCPUs (AMD EPYC).", "PBE0-D3(BJ) relaxations and vibrations, in the DFT code (31 atoms): 662 s on 16 vCPUs (AMD EPYC).", "single points in four functionals, with PBE0's charges and bond orders, in the DFT code, 2 runs (31 to 33 atoms): 234 to 259 s each on 16 vCPUs (AMD EPYC).", "PBE0-D3(BJ) relaxations and vibrations, in the DFT code (2 atoms): 3 s on 4 vCPUs (AMD EPYC).", "single points in four functionals, with PBE0's charges and bond orders, in the DFT code (2 atoms): 10 s on 4 vCPUs (AMD EPYC).", "PBE0-D3(BJ) relaxations and vibrations, in the DFT code, 2 runs (16 to 17 atoms): 26 to 281 s each on 8 vCPUs (AMD EPYC).", "single points in four functionals, with PBE0's charges and bond orders, in the DFT code, 2 runs (16 to 17 atoms): 40 to 414 s each on 8 vCPUs (AMD EPYC).", "PBE0 single points without and with spin–orbit coupling, in the DFT code, 2 runs (31 to 33 atoms): 25 to 28 s each on 16 vCPUs (AMD EPYC).", "CCSD(T) in a triple-zeta basis, and MP2 in a quadruple-zeta one, in the DFT code (31 atoms): 112 s on one H100.", "PBE0 single points without and with spin–orbit coupling, in the DFT code, 3 runs (2 to 17 atoms): 3 to 19 s each on 4 vCPUs (AMD EPYC).", "CCSD(T) in a triple-zeta basis, and MP2 in a quadruple-zeta one, in the DFT code (2 atoms): 3 s on 4 vCPUs (AMD EPYC).", "CCSD(T) in a triple-zeta basis, and MP2 in a quadruple-zeta one, in the DFT code, 2 runs (16 to 17 atoms): 94 to 251 s each on 16 vCPUs (AMD EPYC).", "search for the saddle point, with the learned potential OrbMol-v2 (33 atoms): 773 s on 4 vCPUs (AMD EPYC).", "PBE0-D3(BJ) saddle search and vibrations, in the DFT code (33 atoms): 295 s on 16 vCPUs (AMD EPYC).", "CCSD(T) in a triple-zeta basis, and MP2 in a quadruple-zeta one, in the DFT code (33 atoms): 131 s on one H200."]}